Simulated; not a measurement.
{"formula": "Ca2Rh3Si", "space_group": "R-3m", "property": "Bader charges", "method": {"name": "r²SCAN, with Bader's analysis of the density", "program": "our DFT code", "known_error": "In our tests on over 100 crystals, our DFT code's and VASP's mean charges of an element differed by 0.01 e in the median, and by about 0.3 e at most, in perchlorates, where our DFT code's match a calculation with all the electrons."}, "notes": ["A Bader charge is not an oxidation state: in a salt it's usually smaller, and in an alloy it also counts how the atoms share the space.", "Our own script averages the atoms' charges, and gives any maximum of the density on a bond between two like atoms of a non-metal or metalloid to those atoms.", "Electrons between the atoms, as in an electride, count as an atom's unless the density has a maximum there."], "values": {"mean_charges_e": {"Ca": 1.31, "Rh": -0.91, "Si": 0.12}, "mean_basin_volumes_Å3": {"Ca": 12.4, "Rh": 20.8, "Si": 15.2}}, "structure": {"cell": {"a": 5.528, "c": 11.614}, "sites": [["Ca", "6c", 0, 0, 0.3722], ["Rh", "9d", 0.5, 0, 0.5], ["Si", "3a", 0, 0, 0]], "relaxed_in": "r²SCAN", "starting_structure": "a calculated one from the Open Quantum Materials Database"}, "ground_state": {"method": "r²SCAN", "program": "our DFT code", "energy_above_hull_meV_per_atom": 0, "magnetic_order": "none"}, "run_times": {"this_property": ["Our DFT code, r²SCAN single point with Bader charges (6 atoms, 10×10×10 k-mesh): 20 s on 4 vCPUs (AMD EPYC)."]}}